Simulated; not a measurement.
{"formula": "Mo3Se4", "space_group": "R-3", "property": "barrier to an atom's migration", "of": {"atom": "Se", "mechanism": "vacancy", "path": "the easiest that leads in all three directions"}, "method": {"name": "r²SCAN in a supercell, on paths from nudged elastic bands in the learned potential PET-MAD", "program": "The DFT code, with UPET 0.3.1 and ASE 3.30 for the paths", "known_error": ""}, "notes": ["The barrier is the least energy, above the lowest form of one isolated vacancy, at which the hops that were found join into one network in three directions. The energy to make the vacancy, its binding to other defects, and zero-point motion are left out.", "The supercell has 56 atoms and repeats every 11.4 Å, with the crystal's lattice held. The vacancy is neutral, since the crystal is a metal.", "The potential's own figures come from structures that the learned potential PET-MAD relaxed and DFT didn't. The potential was trained on r²SCAN.", "The limiting hop is that of DFT's path, and needn't be the one that sets the potential's own barrier.", "An element's sites are numbered in the order in which the structure lists them.", "The search follows a limited number of forms and hops, and can miss a lower path.", "Fixed settings of the search for hops, unless a run says otherwise: BFGS relaxes the defect's forms to 0.015 eV/Å or for 150 steps, whichever comes first. Each hop is first relaxed halfway along, in up to 5 of the roomiest ways past the atoms in between. Only hops that may bear on a barrier, and a few more, get a band, by one of those ways. Another way gets one only if its middle lies below that band's top, so a lower way can be missed. A band starts with 5 to 9 images between its ends, and has springs of 1 eV/Å² and the improved tangent. FIRE moves it to 0.3 eV/Å or for 25 steps, and then, with its top image climbing and looser limits for the others, to 0.04 eV/Å or for 80 steps. A band that passes a resting place is split there. A top image that hasn't settled is then moved on its own, by BFGS. A hop is given up if its ends relax to other places, if over 0.12 eV/Å is left on its top image, or if an atom jumps over 2.2 Å between images. In a larger cell BFGS relaxes each form and saddle to 0.01 eV/Å or for 110 steps, with a saddle kept from moving along its unstable mode, or along its band if none is found. It counts as lost there if its fastest atom's distance to one of its 4 nearest neighbours changes by over 0.3 Å. Any band still running 120 minutes into the search is stopped, and so is any relaxation at 180 minutes.", "Fixed settings of the denser bands in PET-MAD: up to 12 hops that still have no saddle, and may decide the easiest path or the barrier that was asked for, get such bands from two starts, and keep the lower. Those have 7 to 35 images between their ends, whatever number the run has set, and springs of 5 eV/Å². FIRE moves them whole for up to 250 steps, and only then do their top images climb, by BFGS. They are given up 220 minutes into the search, and in this potential the search's other two limits on time are 180 minutes longer than usual.", "Fixed settings of DFT's correction of a hop: it takes up to 10 quasi-Newton steps, which start from the potential's force constants and move no atom over 0.2 Å. They end once the next is predicted to change the energy by under 0.02 eV, or 0.06 after the last that is allowed, and that change is added. A saddle whose first forces reach 0.15 eV/Å (rms) is also tested by a step off it, if any step is left."], "caution": "Some of these results are doubtful; see the notes after them.", "values": {"barrier_in_all_three_directions_eV": 1.47, "hops_calculated_in_DFT": [{"between": "Se2 and Se2", "length_Å": 3.54, "saddle_above_the_lowest_form_eV": 0.92}, {"between": "Se1 and Se2", "length_Å": 3.73, "saddle_above_the_lowest_form_eV": 1.04}, {"between": "Se1 and Se2", "length_Å": 3.61, "saddle_above_the_lowest_form_eV": 1.47}, {"between": "Se1 and Se2", "length_Å": 3.54, "saddle_above_the_lowest_form_eV": 1.79}], "neighbours_of_the_moving_atom": {"at_the_limiting_saddle": "1 Mo at 2.35 Å and 2 Se at 2.99 to 3.16 Å", "nearest_other_atom_there": "Mo at 3.37 Å", "nearest_Mo_there_had_they_not_moved": "2.32 Å", "nearest_Mo_when_it_is_on_its_lattice_site": "4 at 2.55 to 2.68 Å"}, "by_the_learned_potential_alone": {"barrier_in_all_three_directions_without_size_correction_eV": 1.69, "energies_along_the_limiting_hop_without_size_correction_eV": [0.0, 0.13, 0.46, 0.97, 1.52, 1.77, 1.23, 0.68, 0.54], "limiting_hop_bows_by_Å": 0.4}}, "structure": {"cell": {"a": 9.731, "c": 11.362}, "sites": [["Mo", "18f", 0.0148, 0.164, 0.3993], ["Se", "6c", 0, 0, 0.2208], ["Se", "18f", 0.0118, 0.3751, 0.25]], "relaxed_in": "r²SCAN", "starting_structure": "a measured one from the Crystallography Open Database"}, "ground_state": {"method": "r²SCAN", "program": "dft", "energy_above_hull_meV_per_atom": 38, "magnetic_order": "none"}, "notes_on_the_results": {"notes": ["As the potential relaxes it in this supercell, without DFT, the vacancy is lowest at Se1. It is 0.54 eV higher at Se2.", "The barrier isn't corrected for the strain between the defect and its periodic copies, which is often worth 0.1 eV. The potential's correction, from a cell of 280 atoms (19.5 Å), wasn't applied, since the potential misses r²SCAN's energy for a form or saddle here by over 0.2 eV. The potential's own barrier is about the same in both cells, at 1.69 and 1.64 eV.", "On the potential's vacancy and saddle, r²SCAN found forces of 0.21 eV/Å (rms). Relaxing them in r²SCAN moved atoms by up to 0.39 Å. That took 2 steps for the vacancy and 4 steps for the saddle.", "Of 12 candidate hops, the potential has a finished band for 5. The search dropped 1 of the 12 beforehand, for lying over about 5 eV halfway or for sliding to another resting place. With no correction for the cell's size, it has the limiting hop's top at 1.77 eV. The lowest hop that this calculation left to the potential is one from Se2 to Se2, of 3.84 Å, with its top at 2.50 eV. Those with no finished band include one from Se2 to Se2, of 3.70 Å, whose roughly relaxed middle lies at 2.54 eV.", "The easiest path takes 1.48 eV with a size correction, by a calculation that rests partly on structures which only the potential relaxed. The barrier in three directions comes out the lower only by the two calculations' errors.", "In the supercell the potential has 1.69 eV for the saddle that limits its own easiest path, and on the same structures, with no atom moved, a second potential, PET-OMat, has 1.62 eV.", "The remaining notes are on the crystal's structure and ground state.", "Its volume ends 5% larger than in the measured structure from which it began, which is beyond the usual error."]}, "run_times": {"this_property": ["The learned potential PET-MAD, relaxations and nudged elastic bands for a vacancy's hops, then single points of the smaller cell in PET-OMat (55 atoms, at least 5 paths, minima and saddles relaxed again with 279 atoms): 4.3 min on 16 vCPUs (Intel Xeon).", "The learned potential PET-MAD, finite-difference Hessian to precondition DFT's steps, 5 runs (55 atoms): 47 to 56 s each on 4 vCPUs (AMD EPYC), summing to 4.3 min.", "r²SCAN single point, 2 runs (55 atoms, 54 k-points): 53 s to 2.2 min each on 16 vCPUs (AMD EPYC).", "r²SCAN single point, 23 runs (55 atoms, 54 k-points): 56 s to 2.2 min each on 16 vCPUs (AMD EPYC), summing to 42 min.", "Together these used 13 vCPU-hours."]}}